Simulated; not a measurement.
{"formula": "Rb2MnI5", "space_group": "I4mm", "property": "effective masses", "method": {"name": "r²SCAN+U+rVV10 without spin–orbit coupling or phonons, as the bare bands' conductivity masses, averaged over each edge's carriers at 300 K", "program": "The DFT code and BoltzTraP2 26.3.1", "known_error": "We have no test on magnets, whose masses depend strongly on the functional and the U."}, "notes": ["A carrier's mass is the harmonic mean over directions.", "The distance to the next band is the least at one k-point, among the states within 0.1 eV of the edge.", "A density-of-states mass is that of one band with both spins which would hold as many carriers.", "The moments are held in their order, which a real crystal may have lost at 300 K. Another order, even of nearly the same energy, can halve or double a heavy mass.", "These masses can depend strongly on the U, and with the same U two codes differed by a quarter in one of our tests. Real carriers in such a crystal may hop as small polarons, which are left out.", "Coordinates of k are in the reciprocal axes of the conventional cell.", "The remaining notes are on the crystal's structure and ground state.", "In our tests on five chlorides and bromides, the gap in r²SCAN with a U was up to 1.5 eV too narrow.", "With spin–orbit coupling a gap in r²SCAN+U+rVV10 is usually too narrow, so it needn't be nearer the real one than the gap without.", "r²SCAN+U+rVV10 can choose the wrong magnetic order, or give one to a crystal that really has none."], "caution": "Some of these results are doubtful; see the notes after them.", "structure": {"cell": {"a": 8.491, "c": 9.684}, "sites": [["Rb", "4b", 0, 0.5, 0], ["Mn", "2a", 0, 0, 0.2043], ["I", "2a", 0, 0, 0.9245], ["I", "8c", 0.2253, 0.2253, 0.253]], "relaxed_in": "r²SCAN+U+rVV10 (U = 1.7 eV on Mn)", "starting_structure": "a calculated one from the Alexandria database"}, "values": {"electron_mass_mₑ": 0.7, "electron_masses_by_direction_mₑ": {"in the ab plane": 0.48, "along c": 9.3}, "electron_density_of_states_mass_mₑ": 1.0, "effective_density_of_conduction_states_at_300_K_per_cm3": 2.6e+19, "conduction_bottom_at": "zone-boundary point k = (0, 0, 1)", "distance_to_the_next_conduction_band_of_its_spin_eV": 3.18, "distance_to_the_conduction_bottom_of_the_other_spin_eV": 2.77, "hole_mass_mₑ": 0.31, "hole_masses_by_direction_mₑ": {"in the ab plane": 0.23, "along c": 0.98}, "hole_density_of_states_mass_mₑ": 1.1, "effective_density_of_valence_states_at_300_K_per_cm3": 2.9e+19, "valence_top_at": "zone-boundary point k = (0.5, 0.5, 0)", "distance_to_the_next_valence_band_of_its_spin_eV": 0.0, "distance_to_the_valence_top_of_the_other_spin_eV": 0.25}, "ground_state": {"method": "r²SCAN+U+rVV10", "program": "dft", "energy_above_hull_meV_per_atom": 76, "magnetic_order": "ferromagnetic"}, "notes_on_the_results": {"notes": ["Spin–orbit coupling, which is left out, takes much of r²SCAN+U+rVV10's gap, so the real masses may be far from these, and even several times lighter.", "HSE06 puts the conduction bottom at zone-boundary point k = (0.5, 0.5, 0.5), so the electrons' masses may differ from these.", "The gap of these bands, 0.13 eV, is well under HSE06's, 0.41, so a light band's mass is probably too light.", "The real crystal may be a metal, without these band edges."]}, "run_times": {"this_property": ["r²SCAN+U+rVV10 single point with band energies, 7 runs (8 atoms, 256 k-points, spin-polarised): from 19 s (bands at 1 k-point) to 1.9 min (bands at 320 k-points) on 16 vCPUs (Intel Xeon), summing to 7.3 min.", "BoltzTraP2, band interpolation and Boltzmann transport (8 atoms, 6 bands, 657 irreducible k-points): 13 s on 4 vCPUs (AMD EPYC).", "Together these used 2.0 vCPU-hours."]}}